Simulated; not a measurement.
{"formula": "C16H12N4O4Zn", "space_group": "C2/c", "property": "spin–orbit splittings at the band edges", "method": {"name": "r²SCAN with spin–orbit coupling", "program": "dft", "known_error": "In our tests on 11 semiconductors with no atom heavier than tellurium, r²SCAN's split-off energies were typically 5% under the measured ones (in Carrier and Wei, arXiv:cond-mat/0403409), while its gaps are usually too narrow, and its spin splittings have had only one test against measurement (Sakano et al., arXiv:1205.3005)."}, "notes": ["The bands, and so the gap, were made self-consistent with spin–orbit coupling, with no atom moved.", "The crystal has an inversion, which with time reversal keeps every level twofold, so no band's spins are split.", "Coordinates of k are in the reciprocal axes of the conventional cell.", "The remaining notes are on the crystal's structure and ground state.", "The gap in r²SCAN+rVV10 is typically 20 to 30% too narrow, by our tests."], "caution": "The crystal's structure or ground state is in some doubt; see the notes after the results.", "values": {"r²SCAN_gap_without_the_coupling_eV": 3.24, "r²SCAN_gap_with_the_coupling_eV": 3.24, "valence_top_at": "near k = (0.33, 0, 0.08)", "conduction_bottom_at": "near k = (0.33, 1, −0.17)", "valence_spin_splitting_meV": 0, "valence_spin_splitting_coefficient_α_eV_Å": 0, "conduction_spin_splitting_meV": 0, "conduction_spin_splitting_coefficient_α_eV_Å": 0}, "structure": {"cell": {"a": 13.107, "b": 19.012, "c": 7.08, "beta": 123.94}, "sites": [["Zn", "4e", 0, 0.1933, 0.25], ["C", "8f", 0.0109, 0.4266, 0.0145], ["C", "8f", 0.0702, 0.08, 0.5952], ["C", "8f", 0.1047, 0.4574, 0.6088], ["C", "8f", 0.1144, 0.4696, 0.1215], ["C", "8f", 0.1516, 0.2215, 0.1113], ["C", "8f", 0.1646, 0.0368, 0.7425], ["C", "8f", 0.2056, 0.2629, 0.0091], ["C", "8f", 0.2312, 0.1172, 0.6106], ["O", "8f", 0.0784, 0.256, 0.1458], ["O", "8f", 0.1773, 0.1585, 0.159], ["N", "8f", 0.1126, 0.1295, 0.5126], ["N", "8f", 0.2333, 0.4388, 0.2478], ["H", "8f", 0.0244, 0.0802, 0.9578], ["H", "8f", 0.0205, 0.3698, 0.0251], ["H", "8f", 0.1693, -0.0081, 0.8397], ["H", "8f", 0.1861, 0.4245, 0.6995], ["H", "8f", 0.1712, 0.3157, 0.9495], ["H", "8f", 0.2076, 0.3541, 0.4175]], "relaxed_in": "r²SCAN+rVV10", "starting_structure": "a measured one from the Crystallography Open Database"}, "ground_state": {"method": "r²SCAN+rVV10", "program": "dft", "energy_above_hull_meV_per_atom": 222, "magnetic_order": "none"}, "notes_on_the_results": {"notes": ["Without the coupling, neither edge is a threefold level that lies clear of the other bands, so no split-off energy is given.", "The remaining notes are on the crystal's structure and ground state.", "Its volume ends 5% smaller than in the measured structure from which it began."]}, "run_times": {"this_property": ["r²SCAN single point, 2 runs (74 atoms): 9 s (16 k-points) and 14 s (60 k-points) on 16 vCPUs (AMD EPYC).", "r²SCAN single point with band energies, 2 runs (74 atoms, 16 k-points): 11 s (bands at 15 k-points) and 23 s (bands at 44 k-points) on 16 vCPUs (AMD EPYC).", "r²SCAN+SOC single point with band energies (74 atoms, 16 k-points, with a search for the band edges over many further k-points): 43 s on 16 vCPUs (AMD EPYC).", "Together these used 27 vCPU-minutes."]}}